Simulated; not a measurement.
{"formula": "K3Ti2NbO8", "space_group": "P-3m1", "property": "Bader charges", "method": {"name": "r²SCAN, with Bader's analysis of the density", "program": "our DFT code", "known_error": "In our tests on over 100 crystals, our DFT code's and VASP's mean charges of an element differed by 0.01 e in the median, and by about 0.3 e at most, in perchlorates, where our DFT code's match a calculation with all the electrons."}, "notes": ["Sites are numbered by element in the order of the structure's list, and are given only where an element's atoms differ by 0.05 e or more.", "A Bader charge is not an oxidation state: in a salt it's usually smaller, and in an alloy it also counts how the atoms share the space.", "Our own script averages the atoms' charges, and gives any maximum of the density on a bond between two like atoms of a non-metal or metalloid to those atoms.", "The remaining notes are on the crystal's structure and ground state.", "In a wide-gap oxide of Ti, V, Nb, Ta, Mo or W, the gap in r²SCAN is typically 0 to 15% below the measured edge of absorption, by our tests."], "structure": {"cell": {"a": 5.798, "c": 7.435}, "sites": [["K", "1a", 0, 0, 0], ["K", "2d", "1/3", "2/3", 0.3159], ["Ti", "2d", "1/3", "2/3", 0.7502], ["Nb", "1b", 0, 0, 0.5], ["O", "2d", "1/3", "2/3", 0.9776], ["O", "6i", 0.1609, 0.8391, 0.6562]], "relaxed_in": "r²SCAN", "starting_structure": "a calculated one from the Alexandria database"}, "values": {"mean_charges_e": {"K": 0.86, "Ti": 2.19, "Nb": 2.92, "O": -1.23}, "charges_of_unlike_sites_e": {"O1": -1.13, "O2": -1.27}, "mean_basin_volumes_Å3": {"K": 18.9, "Ti": 8.4, "Nb": 8.9, "O": 16.8}}, "ground_state": {"method": "r²SCAN", "program": "our DFT code", "energy_above_hull_meV_per_atom": 57, "magnetic_order": "none"}, "run_times": {"this_property": ["Our DFT code, r²SCAN single point with Bader charges (14 atoms, 240 k-points): 12 s on 4 vCPUs (Intel Xeon)."]}}